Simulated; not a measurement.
{"formula": "Ir2AuSn4", "space_group": "R-3m", "property": "orbital make-up of the electronic states", "method": {"name": "r²SCAN, with Löwdin's projections of the states", "program": "our DFT code", "known_error": "In our tests on 61 crystals, our DFT code and VASP agreed within 0.05 eV on a centre and 1 point on a share nine times in ten, but another choice of orbitals often changes a share by 10 to 60% of itself, and typically moves a centre by 0.1 eV, or by 0.3 for an early metal's d and 0.7 for a metal's p."}, "notes": ["Our DFT code projects the states on free atoms' orbitals, made orthogonal by Löwdin's method, and our own script averages over energy, so counts and shares are approximate.", "A shell's centre is the mean energy of the middle 80% of its filled states, over all its element's atoms, and its marks are the means around their 10% and 90% points. Its count includes its share of the bonds, so a formally empty shell has one too.", "Energies are from the Fermi level, and states are counted down to −12 eV, or −17 for Sn 5s and Sn 5p. A shell may have gaps between its marks, so its centre is a mean and needn't be a level. Weight in a distant band can pull a mark far out, and the centre too.", "Densities of states are of both spins, and are converged to about 5%, except beside narrow peaks and in dips. Those at the Fermi level are averaged over about 0.1 eV, so beside a steep edge they take in its tail.", "The rest of the states lies in shells that aren't named, such as most elements' outer s, or in no orbital, as between the atoms. Most metals' empty p shells aren't projected on, so their neighbours' counts and shares take in part of that weight.", "These states are calculated without spin–orbit coupling, which would split Au 5d, Ir 5d and Sn 5p."], "structure": {"cell": {"a": 4.284, "c": 28.07}, "sites": [["Ir", "6c", 0, 0, 0.0986], ["Au", "3a", 0, 0, 0], ["Sn", "6c", 0, 0, 0.1985], ["Sn", "6c", 0, 0, 0.388]], "relaxed_in": "r²SCAN", "starting_structure": "a calculated one from the Alexandria database"}, "values": {"filled_shells": {"Ir 5d": {"electrons_per_atom": 8.2, "centre_eV": -2.77, "lower_mark_eV": -5.3, "upper_mark_eV": -1.2}, "Au 5d": {"electrons_per_atom": 9.6, "centre_eV": -4.98, "lower_mark_eV": -6.1, "upper_mark_eV": -3.2}, "Sn 5s": {"electrons_per_atom": 1.4, "centre_eV": -7.69, "lower_mark_eV": -10.2, "upper_mark_eV": -2.5}, "Sn 5p": {"electrons_per_atom": 2.5, "centre_eV": -3.75, "lower_mark_eV": -7.8, "upper_mark_eV": -0.7}}, "states_at_the_fermi_level_per_eV_per_atom": 0.36, "mean_states_per_eV_per_atom_in_ranges_from_the_fermi_level": {"−1.5 to 0 eV": 0.51, "−0.3 to 0 eV": 0.39, "0 to 0.3 eV": 0.35, "0 to 1.5 eV": 0.33}, "shares_at_the_fermi_level_percent": {"Sn 5p": 47, "Ir 5d": 31, "Sn 5s": 10, "Au 5d": 4, "the rest": 8}, "states_at_the_fermi_level_per_eV_per_atom_of_its_element": {"Ir 5d": 0.39, "Au 5d": 0.094, "Sn 5s": 0.065, "Sn 5p": 0.3}}, "ground_state": {"method": "r²SCAN", "program": "our DFT code", "energy_above_hull_meV_per_atom": 9, "magnetic_order": "none"}, "notes_on_the_results": {"notes": ["Within 1.5 eV of the Fermi level the density of states, per eV and atom and averaged over about 0.1 eV, is highest (0.58) at −1.10 eV. Within 1.5 eV of the Fermi level it is lowest (0.29) at +0.95 eV."]}, "run_times": {"this_property": ["Our DFT code, r²SCAN single point with density of states (7 atoms, 10×10×10 k-mesh, 18×18×18 k-mesh for the density of states): 26 s on 16 vCPUs (AMD EPYC)."]}}